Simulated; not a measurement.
{"formula": "K2NaInP2", "space_group": "Ibam", "property": "orbital make-up of the electronic states", "method": {"name": "r²SCAN+rVV10, with Löwdin's projections of the states", "program": "our DFT code", "known_error": "In our tests on 61 crystals, our DFT code and VASP agreed within 0.05 eV on a centre and 1 point on a share nine times in ten, but another choice of orbitals often changes a share by 10 to 60% of itself, and typically moves a centre by 0.1 eV, or by 0.3 for an early metal's d and 0.7 for a metal's p."}, "notes": ["Our DFT code projects the states on free atoms' orbitals, made orthogonal by Löwdin's method, and our own script averages over energy, so counts and shares are approximate.", "A shell's centre is the mean energy of the middle 80% of its filled states, over all its element's atoms, and its marks are the means around their 10% and 90% points. Its count includes its share of the bonds, so a formally empty shell has one too.", "Energies are from the valence-band top, and states are counted down to −17 eV. A shell may have gaps between its marks, so its centre is a mean and needn't be a level. Weight in a distant band can pull a mark far out, and the centre too.", "The shares of the highest filled and the lowest empty state are means over any states that are degenerate with them. Those within 0.3 eV can differ, since a flatter band nearby can outweigh that state.", "These states are calculated without spin–orbit coupling, which would split In 5p.", "The remaining notes are on the crystal's structure and ground state.", "The gap in r²SCAN+rVV10 is typically 20 to 30% too narrow, by our tests."], "caution": "Some of these results are doubtful; see the notes after them.", "structure": {"cell": {"a": 6.591, "b": 14.84, "c": 6.591}, "sites": [["K", "8j", 0.2369, 0.1765, 0], ["Na", "4a", 0, 0, 0.25], ["In", "4b", 0.5, 0, 0.25], ["P", "8j", 0.2167, 0.4004, 0]], "relaxed_in": "r²SCAN+rVV10", "starting_structure": "a measured one from the Crystallography Open Database"}, "values": {"filled_shells": {"K 3p": {"electrons_per_atom": 6.0, "centre_eV": -14.45, "lower_mark_eV": -14.6, "upper_mark_eV": -14.3}, "In 5s": {"electrons_per_atom": 1.0, "centre_eV": -5.61, "lower_mark_eV": -10.1, "upper_mark_eV": -4.0}, "In 5p": {"electrons_per_atom": 1.9, "centre_eV": null, "lower_mark_eV": null, "upper_mark_eV": -1.2}, "P 3p": {"electrons_per_atom": 4.4, "centre_eV": -1.26, "lower_mark_eV": -3.6, "upper_mark_eV": -0.2}}, "shares_within_0.3_eV_of_the_valence_band_top_percent": {"P 3p": 94, "In 5p": 1, "the rest": 5}, "shares_within_0.3_eV_of_the_conduction_band_bottom_percent": {"P 3p": 16, "In 5s": 12, "In 5p": 1, "the rest": 70}, "shares_of_the_highest_filled_state_percent": {"P 3p": 96, "the rest": 4}, "shares_of_the_lowest_empty_state_percent": {"P 3p": 6, "In 5s": 5, "the rest": 88}}, "ground_state": {"method": "r²SCAN+rVV10", "program": "our DFT code", "energy_above_hull_meV_per_atom": 0, "magnetic_order": "none"}, "notes_on_the_results": {"notes": ["Part of In 5p lies far down, among the s bands, which pull its lower mark down to −9.4 eV, and can pull its centre too, which comes out at −4.19 eV, so neither is given as a value.", "The highest energy at which K 3p holds most of the states is −14.38 eV, with no empty range between that and the next filled states.", "The rest of the states lies in shells that aren't named, such as most elements' outer s, or in no orbital, as between the atoms. At the conduction-band bottom it is so large that the named shells are a poor description. Most metals' empty p shells aren't projected on, so their neighbours' counts and shares take in part of that weight."]}, "run_times": {"this_property": ["Our DFT code, r²SCAN+rVV10 single point with density of states (12 atoms, 4×4×4 k-mesh, 9×9×9 k-mesh for the density of states): 24 s on 16 vCPUs (AMD EPYC)."]}}